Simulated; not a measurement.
{"formula": "TlH2F3", "space_group": "C2/c", "property": "relaxed structure and formation energy", "method": {"name": "r²SCAN", "program": "our DFT code", "known_error": "On oxides and halides in our tests, it missed measured formation enthalpies by 0.07 eV per atom and volumes by 1% on average. Its competing phases and elements may have used any of our builds. Put on one zero, their energies agreed within 0.13 meV per atom in nine of ten, but about one magnetic run in fifty ended in another state."}, "notes": ["The values with spin–orbit coupling rest on a further run, with no atom moved. All the others leave it out. In our tests on six compounds, our DFT code and VASP differed by 0.01 eV per atom on average in the coupling's effect on the formation energy.", "The hull is built from a list of measured and predicted phases of these elements, in the same method. Most of those were relaxed by a learned potential and then loosely by DFT, which in a few left the potential's cell as it was.", "Without spin–orbit coupling, which lowers free atoms of Tl, Pb, Bi and Po, the cohesive energy is too high.", "The formation energy leaves out zero-point energy, which matters with so much hydrogen.", "A label such as F1 counts that element's sites, in the structure's order.", "The formation energy is relative to hcp Tl, H₂ molecules and F₂ molecules.", "Without spin–orbit coupling, the gap in r²SCAN of a halide of Tl or Pb is typically about 10% too narrow.", "With spin–orbit coupling a gap in r²SCAN is usually too narrow, so it needn't be nearer the real one than the gap without."], "caution": "Some of these results are doubtful; see the notes after them.", "values": {"formation_energy_eV_per_atom": -1.789, "energy_above_hull_meV_per_atom": 2, "cohesive_energy_eV_per_atom": 3.35, "band_gap_eV": 5.13, "gap_is_direct": false, "least_direct_gap_eV": 5.16, "density_g_per_cm3": 5.64, "volume_Å3_per_atom": 12.92, "magnetic_order": "none", "formation_energy_with_spin_orbit_eV_per_atom": -1.755, "band_gap_with_spin_orbit_eV": 4.87, "least_direct_gap_with_spin_orbit_eV": 4.9, "dimensions_of_bonding": 3, "is_polar": false, "nearest_neighbours_Å": {"H–F": 1.01, "Tl–F": 2.73}, "neighbours": {"Tl": "9 F at 2.73 to 3.17 Å [2 more F at 3.48 Å]", "H": "2 F at 1.01 and 1.33 Å (173° apart)", "F1": "2 H at 1.33 Å (106° apart) and 3 Tl (1 at 2.73 and 2 at 3.17 Å)", "F2": "1 H at 1.01 Å and 3 Tl (1 at 2.83, 1 at 2.95 and 1 at 2.97 Å)"}, "shortest_distances_of_other_pairs_Å": {"Tl–Tl": 3.78}, "lowest_mixture_of_other_formulas": [{"formula": "Tl2(HF)4(HF2)F", "space_group": "P2_1/c", "share_of_atoms": 0.778, "formation_energy_eV_per_atom": -1.782, "structure_is_by_analogy": true}, {"formula": "TlHF2", "space_group": "I4/mcm", "share_of_atoms": 0.222, "formation_energy_eV_per_atom": -1.827, "structure_is_from": "OQMD"}], "energy_above_that_mixture_meV_per_atom": 2}, "structure": {"cell": {"a": 8.971, "b": 6.541, "c": 7.754, "beta": 137.04}, "sites": [["Tl", "4e", 0, 0.0861, 0.25], ["H", "8f", 0.0985, 0.3733, 0.7213], ["F", "4e", 0, 0.504, 0.25], ["F", "8f", 0.183, 0.272, 0.7194]], "relaxed_in": "r²SCAN", "before_relaxation": {"source": "a calculated one from the Alexandria database", "space_group": "C2/c", "cell": {"a": 8.893, "b": 6.706, "c": 7.571, "beta": 117.83}, "sites": [["Tl", "4e", 0, 0.164, 0.25], ["H", "8f", 0.0957, 0.3188, 0.7093], ["F", "4e", 0, 0.5653, 0.25], ["F", "8f", 0.1662, 0.2151, 0.6749]]}}, "notes_on_the_results": {"notes": ["DFT reaches this structure both by itself and after a learned potential has taken the relaxation's first steps. No distortion of lower symmetry was looked for, except any that an order of spins or orbitals brings, so the crystal may be unstable against one.", "The crystal's relaxation moved far from the starting structure.", "Through its 9 F, Tl shares faces with 2 Tl, edges with 2 Tl, and corners with 6 Tl.", "Another structure of this formula, one built by analogy with a form of CsH₂F₃, in space group P2_12_12_1, lies 4 meV per atom below the crystal, which counts as a tie, and its volume is about 6% larger.", "No moments survive from a start with parallel spins.", "The band gap is indirect, from the zone-boundary point k = (1, 0, −1) to a point near k = (0.53, 0.54, −0.14). The least direct gap lies at the zone-boundary point k = (1, 0, −1). Here k is in the reciprocal axes of the conventional cell."]}, "run_times": {"relaxation_and_ground_state": ["The learned potential PET-MAD, first guess at the structure, which DFT may not use (12 atoms): 18 s on 4 vCPUs (AMD EPYC).", "Our DFT code, r²SCAN single point, 3 runs (12 atoms): from 6 s (45 k-points) to 8 s (48 k-points, spin-polarised) on 4 vCPUs (AMD EPYC), summing to 22 s.", "Our DFT code, r²SCAN relaxation, 3 runs (12 atoms): from 6 s (45 k-points, 2 steps) to 18 s (32 k-points, 14 steps) on 4 vCPUs (AMD EPYC), summing to 36 s.", "Our DFT code, r²SCAN relaxation (12 atoms, 240 k-points, 2 steps): 5 s on 16 vCPUs (Intel Xeon).", "Our DFT code, r²SCAN single point with band energies (12 atoms, 60 k-points, bands at 116 k-points): 7 s on 16 vCPUs (AMD EPYC).", "Our DFT code, r²SCAN single point with band energies, 2 runs (12 atoms, 60 k-points): 8 s (bands at 30 k-points) and 10 s (bands at 40 k-points) on 4 vCPUs (AMD EPYC).", "Our DFT code, r²SCAN+SOC single point with band energies, 2 runs (12 atoms, 45 k-points): 5 s (bands at 12 k-points) and 6 s (with a search for the band edges over many further k-points) on 16 vCPUs (AMD EPYC).", "Together these used 12 vCPU-minutes."]}}